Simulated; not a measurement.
{"formula": "K2LiCoH6", "space_group": "P-3m1", "property": "effective masses", "method": {"name": "r²SCAN without spin–orbit coupling or phonons, as the bare bands' conductivity masses, averaged over each edge's carriers at 300 K", "program": "The DFT code and BoltzTraP2 26.3.1"}, "notes": ["A carrier's mass is the harmonic mean over directions.", "The distance to the next band is the least at one k-point, among the states within 0.1 eV of the edge.", "Values are capped at 50 mₑ. A heavier mass is only rough, and the interpolation's noise can make it far too light.", "The remaining notes are on the crystal's structure and ground state.", "The gap in r²SCAN is typically 20 to 30% too narrow, by our tests."], "caution": "Some of these results are doubtful; see the notes after them.", "structure": {"cell": {"a": 5.583, "c": 4.694}, "sites": [["K", "2d", "1/3", "2/3", 0.276], ["Li", "1a", 0, 0, 0], ["Co", "1b", 0, 0, 0.5], ["H", "6i", 0.1315, 0.8685, 0.6913]], "relaxed_in": "r²SCAN", "starting_structure": "a calculated one, made by putting other elements into a structure from the Materials Project or the Crystallography Open Database and relaxing it with the learned potential PET-OMat"}, "values": {"electron_mass_mₑ": 1.1, "electron_masses_by_direction_mₑ": {"in the ab plane": 1.3, "along c": 0.88}, "electron_density_of_states_mass_mₑ": 2.4, "effective_density_of_conduction_states_at_300_K_per_cm3": 9.5e+19, "conduction_bottom_at": "L", "distance_to_the_next_conduction_band_eV": 0.46, "hole_mass_mₑ": "over 50", "hole_masses_by_direction_mₑ": {"in the ab plane": "over 50", "along c": "over 50"}, "hole_density_of_states_mass_mₑ": "over 50", "valence_top_at": "M", "distance_to_the_next_valence_band_eV": 0.0}, "ground_state": {"method": "r²SCAN", "program": "dft", "energy_above_hull_meV_per_atom": 0, "magnetic_order": "none"}, "notes_on_the_results": {"notes": ["Holes, whose edge lies at M: 100 mₑ in the ab plane and 84 along c, with a harmonic mean of 96. Their density-of-states mass, with all bands and valleys, is 60 mₑ. At the edge's own wavevector, the next band lies 0.06 eV lower. Among the states within 0.1 eV of the edge, that vertical distance falls to zero.", "With spin–orbit coupling the valence top is at Γ, so the holes' masses may differ from these.", "The gap of these bands, 2.56 eV, is well under HSE06's with spin–orbit coupling, 4.48, but HSE06 can overstate the gaps of such compounds, so either may be the nearer."], "on_the_method": {"known_error": "We have no test on bands as narrow as its holes', whose masses depend strongly on the functional, and whose real carriers often hop as small polarons."}}, "run_times": {"this_property": ["r²SCAN single point with band energies, 5 runs (10 atoms, 80 k-points): from 4 s (bands at 3 k-points) to 9 s (bands at 166 k-points) on 4 vCPUs (Intel Xeon), summing to 34 s.", "r²SCAN single point with band energies, 2 runs (10 atoms, 80 k-points, bands at 320 k-points): 5 to 6 s each on 16 vCPUs (AMD EPYC).", "BoltzTraP2, band interpolation and Boltzmann transport (10 atoms, 5 bands, 337 irreducible k-points): 37 s on 4 vCPUs (AMD EPYC).", "Together these used 7.7 vCPU-minutes."]}}